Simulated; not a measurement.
{"formula": "BaMnN3", "space_group": "Cmcm", "property": "magnetic moments under pressure", "method": {"name": "r²SCAN, from cells of slightly less and more volume with the shape and atoms relaxed, at 0 K", "program": "dft", "known_error": "In our tests of r²SCAN on three strongly magnetic metals, the net moment's fall with pressure was within 12% of the measured one in two of them, but three times too small in YFe₂, and in 29 crystals whose d ln m/d ln V was 1 or more, another meta-GGA found no magnetic order in half, and typically differed by a factor of two in the rest."}, "notes": ["The remaining notes are on the crystal's structure and ground state.", "r²SCAN can give a metal moments that are too large, or that the real one lacks, and can choose the wrong order."], "caution": "Some of these results are doubtful; see the notes after them.", "values": {"log_moment_slope_with_log_volume": 1.86, "hydrostatic_bulk_modulus_GPa": 86.9}, "structure": {"cell": {"a": 4.161, "b": 12.606, "c": 5.727}, "sites": [["Ba", "4c", 0, 0.3703, 0.25], ["Mn", "4c", 0, 0.0842, 0.25], ["N", "4a", 0, 0, 0], ["N", "8g", 0.1517, 0.6735, 0.25]], "relaxed_in": "r²SCAN", "starting_structure": "a calculated one from the Alexandria database"}, "ground_state": {"method": "r²SCAN", "program": "dft", "energy_above_hull_meV_per_atom": 9, "magnetic_order": "antiferromagnetic"}, "notes_on_the_results": {"notes": ["With 2% less and more volume (steps of 0.02 in ln V), and the shape and atoms relaxed, in the same magnetic order, the pressure changes by +1.82 and −1.66 GPa, which is a bulk modulus of 86.9 GPa. Each 1% of volume changes a by 0.24%, b by 0.40% and c by 0.36%.", "The integral of the spin density's size, which is 0.59 μB per atom, changes by −3.78% when squeezed and by +3.67% when stretched, so d ln m/d ln V is 1.86.", "Its elastic constants didn't settle whether the structure is mechanically stable, and these results are for it with its symmetry kept.", "The remaining notes are on the crystal's structure and ground state.", "In its magnetic order, a distortion strains the crystal by up to 0.5% and shifts atoms by up to 0.02 Å, which is averaged out in the structure that is given.", "The ground state's bands, in r²SCAN, touch or overlap only slightly, and that functional can close a real gap."]}, "run_times": {"this_property": ["r²SCAN relaxation in a fixed cell, 7 runs (20 atoms, 288 k-points, spin-polarised): from 34 s (3 steps) to 79 s (6 steps) on 16 vCPUs (AMD EPYC), summing to 6.7 min."]}}